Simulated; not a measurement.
{"formula": "BaMn2Se3", "space_group": "Cmcm", "property": "relaxed structure and formation energy", "method": {"name": "r²SCAN+rVV10", "program": "dft"}, "notes": ["A learned potential took the relaxation's first steps, and DFT finished it. No distortion of lower symmetry was looked for, except any that an order of spins or orbitals brings, so the crystal may be unstable against one.", "The hull is built from a list of measured and predicted phases of these elements, in the same method. Most of those were relaxed by a learned potential and then loosely by DFT, which in a few left the potential's cell as it was.", "In our tests the cohesive energies of 22 transition metals missed by 0.4 eV per atom on average, and a compound carries its elements' errors in proportion.", "A label such as Mn1 counts that element's sites, in the structure's order.", "The formation energy is relative to bcc Ba, antiferromagnetic δ-Mn (lower in r²SCAN+rVV10 than its usual form) and trigonal Se.", "Our list of phases has no other structure of this formula, so none was compared.", "Its gap is called direct or indirect in the zone of the magnetic cell, which is twice as large as the crystal's primitive cell and folds its bands.", "Without a U, the gap in r²SCAN+rVV10 of a compound with moments on an open d shell can be several times too narrow.", "r²SCAN+rVV10 can choose the wrong magnetic order, or give one to a crystal that really has none."], "values": {"formation_energy_eV_per_atom": -1.411, "energy_above_hull_meV_per_atom": 26, "cohesive_energy_eV_per_atom": 4.29, "band_gap_eV": 1.31, "gap_is_direct": false, "least_direct_gap_eV": 1.34, "density_g_per_cm3": 5.42, "volume_Å3_per_atom": 24.73, "magnetic_order": "antiferromagnetic", "kind_of_order_is_decided_in_this_method": true, "net_moment_μB_per_formula_unit": 0.0, "dimensions_of_bonding": 3, "is_polar": false, "nearest_neighbours_Å": {"Mn–Se": 2.46, "Ba–Se": 3.29}, "neighbours": {"Ba": "8 Se (2 at 3.29, 4 at 3.35 and 2 at 3.48 Å)", "Mn1": "6 Se (2 at 2.71 and 4 at 2.82 Å) [MnSe₆ octahedron, angles 85 to 95°]", "Mn2": "4 Se (2 at 2.46 and 2 at 2.51 Å) [MnSe₄ tetrahedron]", "Se1": "4 Mn (2 at 2.51 and 2 at 2.71 Å) and 2 Ba at 3.29 Å", "Se2": "3 Mn (1 at 2.46 and 2 at 2.82 Å) and 3 Ba (2 at 3.35 and 1 at 3.48 Å)"}, "shortest_distances_of_other_pairs_Å": {"Mn–Mn": 3.29, "Ba–Mn": 3.76}, "lowest_mixture_of_other_formulas": [{"formula": "MnSe", "space_group": "P6_3/mmc", "share_of_atoms": 0.5, "formation_energy_eV_per_atom": -0.93, "structure_is_from": "the Materials Project"}, {"formula": "Ba2MnSe3", "space_group": "Pnma", "share_of_atoms": 0.5, "formation_energy_eV_per_atom": -1.942, "structure_is_from": "the Materials Project"}], "energy_above_that_mixture_meV_per_atom": 26}, "structure": {"cell": {"a": 4.179, "b": 14.121, "c": 10.056}, "sites": [["Ba", "4c", 0, 0.2489, 0.25], ["Mn", "4a", 0, 0, 0], ["Mn", "4c", 0, 0.5276, 0.25], ["Se", "4c", 0, 0.9291, 0.25], ["Se", "8f", 0, 0.3706, 0.5515]], "relaxed_in": "r²SCAN+rVV10", "before_relaxation": {"source": "a calculated one from the Open Quantum Materials Database", "space_group": "Cmcm", "cell": {"a": 4.246, "b": 14.228, "c": 10.202}, "sites": [["Ba", "4c", 0, 0.2468, 0.25], ["Mn", "4a", 0, 0, 0], ["Mn", "4c", 0, 0.5271, 0.25], ["Se", "4c", 0, 0.9286, 0.25], ["Se", "8f", 0, 0.3715, 0.5506]]}}, "notes_on_the_results": {"notes": ["Through its 8 Se, Ba shares faces with 2 Ba, edges with 4 Ba and 9 Mn, and corners with 8 Mn. Through its 6 Se, Mn1 shares edges with 6 Ba and 6 Mn, and corners with 4 Ba and 2 Mn (Mn–Se–Mn 137°). Through its 4 Se, Mn2 shares edges with 3 Ba and 4 Mn, and corners with 4 Ba and 2 Mn (Mn–Se–Mn 113°)."], "on_the_method": {"known_error": "On compounds with a large volume per atom in our tests, it missed measured formation enthalpies by 0.06 eV per atom and volumes by 1.7% on average. Its competing phases and elements may have used any of our builds. Put on one zero, their energies agreed within 0.13 meV per atom in nine of ten, but about one magnetic run in fifty ended in another state."}}, "run_times": {"relaxation_and_ground_state": ["The learned potential PET-OMat, first guess at the structure, which DFT may not use (12 atoms): 12 s on 4 vCPUs (AMD EPYC).", "r²SCAN+rVV10 single point, 7 runs (12 atoms, 48 k-points, spin-polarised): from 13 s to 22 s (both of those: light settings) on 4 vCPUs (AMD EPYC), summing to 2.1 min.", "r²SCAN+rVV10 single point, 11 runs (spin-polarised): from 8 s (24 atoms, 24 k-points, light settings) to 20 s (24 atoms, 72 k-points) on 16 vCPUs (AMD EPYC), summing to 2.2 min.", "r²SCAN+rVV10 relaxation, 3 runs (spin-polarised): from 14 s (12 atoms, 48 k-points, 5 steps) to 23 s (24 atoms, 20 k-points, 6 steps) on 16 vCPUs (AMD EPYC), summing to 55 s.", "r²SCAN+rVV10 single point with band energies, 2 runs (24 atoms, 72 k-points, spin-polarised): 28 s (bands at 11 k-points) and 46 s (bands at 46 k-points) on 16 vCPUs (AMD EPYC).", "Together these used 79 vCPU-minutes."]}}